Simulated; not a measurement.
{"formula": "BaB2Se4", "space_group": "Cccm", "property": "band gap under pressure", "method": {"name": "r²SCAN+rVV10, from cells of slightly less and more volume with the shape and atoms relaxed, at 0 K", "program": "dft", "known_error": "In our tests of r²SCAN on nine mostly stiff crystals without moments, the gap's dE/d ln V was on average 1.0 eV from the measured one and its dE/dP 7 meV per GPa, though a soft crystal's error per GPa can be many times that."}, "notes": ["The remaining notes are on the crystal's structure and ground state.", "The crystal lies 16 meV per atom above another structure of this formula, one built by analogy with a form of BaB₂S₄, in space group Cc.", "The gap in r²SCAN+rVV10 is typically 20 to 30% too narrow, by our tests."], "structure": {"cell": {"a": 5.542, "b": 11.079, "c": 11.089}, "sites": [["Ba", "4a", 0, 0, 0.25], ["B", "8l", 0.0002, 0.2517, 0], ["Se", "8k", 0.25, 0.25, 0.1393], ["Se", "8l", 0.2495, 0.8894, 0]], "relaxed_in": "r²SCAN+rVV10", "starting_structure": "a calculated one, made by putting other elements into a structure from the Materials Project or the Crystallography Open Database and relaxing it with the learned potential PET-OMat"}, "values": {"gap_slope_with_pressure_meV_per_GPa": -59.0, "gap_slope_with_log_volume_eV": 2.2, "least_direct_gap_slope_with_log_volume_eV": 1.97, "hydrostatic_bulk_modulus_GPa": 37.3}, "ground_state": {"method": "r²SCAN+rVV10", "program": "dft", "energy_above_hull_meV_per_atom": 16, "band_gap_eV": 1.88, "magnetic_order": "none"}, "notes_on_the_results": {"notes": ["With 2% less and more volume (steps of 0.02 in ln V), and the shape and atoms relaxed, the pressure changes by +0.78 and −0.71 GPa, which is a bulk modulus of 37.3 GPa. Each 1% of volume changes a by 0.17%, b by 0.40% and c by 0.43%.", "The r²SCAN+rVV10 gap changes by −44 meV when squeezed and by +44 meV when stretched, so dE/d ln V is 2.20 eV and dE/dP is −59.0 meV per GPa.", "The least direct gap changes by −40 meV when squeezed and by +38 meV when stretched, so its dE/d ln V is 1.97 eV and its dE/dP is −52.7 meV per GPa."]}, "run_times": {"this_property": ["r²SCAN+rVV10 relaxation in a fixed cell, 4 runs (14 atoms, 144 k-points): from 34 s (1 step) to 1.8 min (4 steps) on 4 vCPUs (Intel Xeon), summing to 4.1 min.", "r²SCAN+rVV10 relaxation in a fixed cell, 2 runs (14 atoms, 144 k-points): 7 s (1 step) and 10 s (2 steps) on 16 vCPUs (AMD EPYC).", "r²SCAN+rVV10 single point with band energies, 3 runs (14 atoms, bands at 54 k-points): from 8 s to 10 s (both of those: 24 k-points) on 16 vCPUs (AMD EPYC), summing to 28 s.", "Together these used 28 vCPU-minutes."]}}